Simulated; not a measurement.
{"formula": "CaGeO3", "space_group": "I4_1/a", "property": "point defect", "of": {"defect": "interstitial H"}, "method": {"name": "HSE06 supercell at one k-point, with the atoms held where r²SCAN left them after a search in PBEsol, and corrected for its size", "program": "VASP 6.6.1, with our DFT code for the band gap and the permittivities, and pydefect 0.10.1 for the correction", "known_error": "Hydrogen's levels were 0.09 eV from measured ones on average in eight semiconductors, though in wide gaps it came out deep where a shallow state is also seen."}, "notes": ["Charges from +1 to −1 were calculated, in a supercell of 80 atoms whose images lie 10.8 Å apart. There, at one mean-value k-point, away from Γ, VASP relaxed eleven defect structures with PBEsol, and then, with r²SCAN, the best at each charge that the defect held. A relaxation stops, often at its first step in the second functional, once it is predicted to gain under 4 meV more in the first or 8 meV in the second, and that gain is counted. One that runs out of steps may have up to 50 meV left. The size correction (after Kumagai and Oba) uses a static permittivity of 10.0 to 10.4 by axis.", "Only its likeliest places were calculated, so a lower one may have been missed. Only the nearest neighbours are listed, so longer bonds may be left out.", "The remaining notes are on the crystal's structure and ground state.", "The measured crystal that matches it was made under high pressure, and may be only metastable at normal pressure.", "The gap in r²SCAN is typically 20 to 30% too narrow, by our tests."], "caution": "Some of these results are doubtful; see the notes after them.", "structure": {"origin_choice": 2, "cell": {"a": 12.519, "c": 12.363}, "sites": [["Ca", "8c", 0, 0, 0], ["Ca", "8e", 0, 0.25, 0.373], ["Ca", "16f", 0.1244, 0.0034, 0.2473], ["Ge", "4a", 0, 0.25, 0.125], ["Ge", "4b", 0, 0.25, 0.625], ["Ge", "8d", 0, 0, 0.5], ["Ge", "16f", 0.1266, 0.0148, 0.7429], ["O", "16f", 0.0305, 0.0666, 0.8292], ["O", "16f", 0.0406, 0.1468, 0.5346], ["O", "16f", 0.0423, 0.4569, 0.3606], ["O", "16f", 0.0677, 0.3332, 0.0331], ["O", "16f", 0.1391, 0.4739, 0.5563], ["O", "16f", 0.1717, 0.0384, 0.0503]], "relaxed_in": "r²SCAN", "starting_structure": "a measured one from the Crystallography Open Database"}, "values": {"host_band_gap_eV": 4.58, "stable_charges": [1, -1], "transition_levels": [{"charges": "+1/-1", "above_valence_band_eV": 4.35, "below_conduction_band_eV": 0.22}]}, "ground_state": {"method": "r²SCAN", "program": "our DFT code", "energy_above_hull_meV_per_atom": 0, "magnetic_order": "none"}, "notes_on_the_results": {"notes": ["VASP then ran HSE06 on four of the defect's structures and on the perfect cell, with the atoms held. Those are the states that were stable in r²SCAN or might become so, and the hybrid hasn't tested any other charge. The valence-band top is the perfect cell's highest level, moved by r²SCAN's step from its k-point to the true top, and the gap of 4.6 eV is HSE06's by our DFT code.", "As the Fermi level rises through the gap, the defect's charge goes from +1 to −1. (+1/−1) lies 4.35 eV above the valence-band top and 0.22 eV below the conduction-band bottom. It takes more than one electron at once (negative U), and there the charge 0 lies 0.17 eV higher by a hydrogen-like estimate.", "Counting from the valence-band top, the study from r²SCAN's energies, in the same gap, has (+1/−1) at 4.24 eV.", "At a charge of +1, it has 1 O at 1.07 Å. At a charge of −1, it has 2 Ge at 1.55 to 1.81 Å.", "HSE06 often makes so wide a gap too narrow, by a few tenths of an eV or, in the widest, by over 2 eV, so levels may lie further from one edge or both than is given, and one just inside the true gap may be missed."]}, "run_times": {"this_property": ["Our DFT code, r²SCAN single point (80 atoms, 16 k-points): 16 s on 16 vCPUs (AMD EPYC).", "Our DFT code, HSE06 single point (80 atoms, 4 k-points): 3.2 min on 32 vCPUs (AMD EPYC).", "Our DFT code, r²SCAN single point with band energies (80 atoms, 3×3×3 k-mesh, bands at 4 k-points): 24 s on 16 vCPUs (AMD EPYC).", "Our DFT code, r²SCAN DFPT Γ-point phonons, permittivity and Born charges with their ground state (80 atoms, 16 k-points, further k-points of its own for the field's response): 5.7 min on 16 vCPUs (AMD EPYC).", "pydefect, finite-size charge corrections, 16 runs: 2 to 3 s each on 4 vCPUs, summing to 34 s.", "Its runs, timed or not, include those on the perfect crystal, and the semilocal search for the defect's structures."]}}